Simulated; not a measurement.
{"property": "core-level binding energies and their shifts (XPS)", "surface": "bare Rh(111)", "species": "What this step leaves on the surface.", "step": "Ligand's decomposition on a metal, on bare Rh(111): first Cp is adsorbed alone; and in this step it breaks at its C–H bond", "equation": "C₅H₅* → C₅H₄* + H*", "notation": "A star marks what is bound to the surface.", "molecules": ["CpH, cyclopentadiene"], "structure_from": "r²SCAN+rVV10 in our DFT code relaxed it, after a search with a learned potential. In that functional the step's energy is +0.66 eV, where a negative one is downhill. That doesn't show that the step occurs, and the product may have lower forms.", "series": ["Core levels after a step on several surfaces: first Cp is adsorbed alone; and in this step it breaks at its C–H bond, changing the surface", "Core levels after a step on bare Rh(111): first L is adsorbed alone; and in this step it breaks at its C–H bond, changing the ligand L"], "slab": "The slab was cut from the bulk crystal, with 4 atomic layers. The lowest 2 are held at the bulk's places. Here its cell has 64 Rh, 5 C and 5 H in all, on 0.99 nm², which makes 1.01 of the added species per nm².", "definition": "A binding energy is the energy that takes one electron out of that atom's core shell, with the other electrons relaxed and the nuclei held, as in the main line of an X-ray photoelectron spectrum (XPS). It counts from the Fermi level. For a shift from a gas, the clean face's work function is added. A shift is this line less the other, so that a positive one is a higher binding energy. Its initial-state part is the change in the depth of the shell's Kohn–Sham level without a hole, and its final-state part is the rest, which is negative where the hole is better screened. Satellites, multiplets and vibrations are left out.", "method": "Plane-wave PAW DFT in VASP 6.6.1, in r²SCAN, RPBE and PBEsol, all on that one structure, with a cutoff of 450 eV, real-space projectors, Gaussian smearing of 0.15 eV, a Γ-centred 3×3 mesh, and the Coulomb kernel cut off across the vacuum. The PAW files are Rh, C and H. Each energy is the difference of two self-consistent total energies, with and without the hole (ΔSCF). The hole is spherical and has no spin, and the rest of the core is frozen. The runs have no spin. The electron goes to the Fermi level. Our own classical correction, for a charge and its mirror image with the calculated dipole, takes out the repulsion of the hole's periodic images. Charges are Bader's, from critic2, and count the hole's own. They're only a rough guide to a shift, since a hole makes its atom's basin swell, and the border between two atoms of one element moves easily. So a species' gain of Bader electrons overstates what the hole draws from the slab, most of all where its atom is bonded to the surface. A bond here is a distance within about 0.4 Å of the sum of two covalent radii.", "scale": "The calculation gives only differences, so each functional is made to match one measured line of each element, which no shift depends on: C 1s at 290.84 eV in CH4 gas (as given by Wang and Chong, 2025); Rh 3d5/2 at 307.2 eV from the Fermi level in rhodium (as given by the X-Ray Data Booklet).", "known_errors": "Our lab check was on faces of metals, clean and with atoms or small molecules. r²SCAN missed 19 measured shifts of the substrate's own top atoms by 0.07 eV on average, or 20% of their mean size (RPBE by 0.06 eV and PBEsol by 0.06 eV), and by 0.1 at most, and had the right sign in 15 of the 15 of 0.2 eV or more. It missed 34 binding energies by 0.20 eV on average, or 0.05% (RPBE by 0.26 eV and PBEsol by 0.27 eV), and by 0.7 at most. In a change of those from one species or surface to another it missed by 0.29 eV, or 23% of the changes' mean size. That met our own marks. It had no case like this one, with such a species on this sort of substrate, so these values' errors may be larger. On the molecules by which we chose the PAW files, r²SCAN's shifts differed on average from those of all-electron PySCF, whose whole core relaxes, by 0.05 eV for C (1%; 10 molecules; 0.03 eV in the final-state part alone). No all-electron calculation has tested the frozen core of Rh. In tests on Al, Cu or Ru, a line moved by 0.02 eV on average and 0.07 at most with the holes twice as far apart, at the same coverage (6 holes, in PBEsol); by 0.01 eV on average and 0.02 at most with a finer k-mesh (6 holes, in PBEsol); by 0.04 eV on average and 0.14 at most with a cutoff of 600 eV and exact projectors (6 holes, in r²SCAN). At the top of a tall species the holes' distance moved one by 0.11 eV. No thicker slab of a metal was tested. No shift of a surface species from a free molecule was checked against measurements, and such a one also has the error of the face's vacuum level. The lines are for this coverage, and include the field of the species in the other cells. In three PBEsol tests outside metals, a quarter of the coverage moved a line by 0.14 to 0.37 eV, or 14 to 27% of the species' change to the vacuum level. A line also depends on its structure: bonds 0.02 Å shorter moved one molecule's Hf 4f by 0.22 eV.", "substrate": {"about": "Its own lines are of a hole in a supercell of 64 atoms of the bulk crystal, at the slab's calculated lattice. The scales' crystals have lattices of their own, so even a pure metal's line can differ a little from the one that sets its scale.", "binding_energy_eV": {"Rh 3d5/2": {"r²SCAN": 307.22, "RPBE": 307.22, "PBEsol": 307.22}}, "clean_face's_work_function_eV": {"r²SCAN": 5.14, "RPBE": 4.97, "PBEsol": 5.29}, "work_function_with_the_species_in_r²SCAN_eV": 4.47}, "lines": [{"line": "C 1s", "atom": "C1", "which_is": "C in C5H4, bonded to 2 C, and to 3 Rh of the surface", "atoms_like_it_with_itself": 1, "bond_lengths_ang": {"C": [1.47, 1.47], "surface Rh": [2.03, 2.37, 2.37]}, "height_over_the_clean_face's_outermost_heavy_atom_ang": 1.7, "binding_energy_eV": {"r²SCAN": 283.78, "RPBE": 283.83, "PBEsol": 284.01}, "shifts": [{"from": "free CpH's C bonded to H and 2 C (the mean of 2 such atoms, at 290.32 eV in r²SCAN)", "eV": {"r²SCAN": -1.4, "RPBE": -1.45, "PBEsol": -1.11}, "initial-state_part_in_r²SCAN_eV": 2.44, "final-state_part_in_r²SCAN_eV": -3.84}], "in_r²SCAN": {"bader_charge_without_and_with_the_hole_e": [-0.2, -0.97], "species'_gain_of_bader_electrons_with_the_hole": 1.04, "correction_for_the_hole's_images_already_included_eV": 0.0}}, {"line": "C 1s", "atom": "C2", "which_is": "C in C5H4, bonded to H and 2 C, and to Rh of the surface", "atoms_like_it_with_itself": 4, "bond_lengths_ang": {"H": [1.08], "C": [1.47, 1.47], "surface Rh": [2.07]}, "height_over_the_clean_face's_outermost_heavy_atom_ang": 2.0, "binding_energy_eV": {"r²SCAN": 283.73, "RPBE": 283.79, "PBEsol": 283.87}, "shifts": [{"from": "free CpH's C bonded to H and 2 C (the mean of 2 such atoms, at 290.32 eV in r²SCAN)", "eV": {"r²SCAN": -1.45, "RPBE": -1.49, "PBEsol": -1.25}, "initial-state_part_in_r²SCAN_eV": 1.75, "final-state_part_in_r²SCAN_eV": -3.2}], "in_r²SCAN": {"bader_charge_without_and_with_the_hole_e": [-0.09, -1.13], "species'_gain_of_bader_electrons_with_the_hole": 0.89, "range_of_the_like_atoms'_initial-state_shifts_from_this_one_eV": [0.0, 0.27], "correction_for_the_hole's_images_already_included_eV": -0.01}}, {"line": "Rh 3d5/2", "atom": "Rh3", "which_is": "surface Rh bonded to H and 9 Rh, and to C of the species", "atoms_like_it_with_itself": 1, "bond_lengths_ang": {"H": [1.78], "Rh": "2.69 to 2.90", "species C": [2.03]}, "height_over_the_clean_face's_outermost_heavy_atom_ang": 0.3, "binding_energy_eV": {"r²SCAN": 307.26, "RPBE": 307.21, "PBEsol": 307.17}, "shifts": [{"from": "the substrate's own line", "eV": {"r²SCAN": 0.04, "RPBE": -0.01, "PBEsol": -0.05}, "initial-state_part_in_r²SCAN_eV": -0.23, "final-state_part_in_r²SCAN_eV": 0.27}], "in_r²SCAN": {"bader_charge_without_and_with_the_hole_e": [0.12, -0.01], "correction_for_the_hole's_images_already_included_eV": 0.0}}, {"line": "Rh 3d5/2", "atom": "Rh4", "which_is": "surface Rh bonded to H and 9 Rh", "atoms_like_it_with_itself": 2, "bond_lengths_ang": {"H": [1.88], "Rh": "2.64 to 2.74"}, "height_over_the_clean_face's_outermost_heavy_atom_ang": 0.1, "binding_energy_eV": {"r²SCAN": 306.79, "RPBE": 306.79, "PBEsol": 306.78}, "shifts": [{"from": "the substrate's own line", "eV": {"r²SCAN": -0.43, "RPBE": -0.43, "PBEsol": -0.44}, "initial-state_part_in_r²SCAN_eV": -0.48, "final-state_part_in_r²SCAN_eV": 0.05}], "in_r²SCAN": {"bader_charge_without_and_with_the_hole_e": [-0.02, -0.14], "correction_for_the_hole's_images_already_included_eV": 0.0}}, {"line": "Rh 3d5/2", "atom": "Rh5", "which_is": "surface Rh bonded to 9 Rh, and to 2 C of the species", "atoms_like_it_with_itself": 3, "bond_lengths_ang": {"Rh": "2.60 to 2.78", "species C": [2.07, 2.37]}, "height_over_the_clean_face's_outermost_heavy_atom_ang": 0.0, "binding_energy_eV": {"r²SCAN": 307.2, "RPBE": 307.19, "PBEsol": 307.17}, "shifts": [{"from": "the substrate's own line", "eV": {"r²SCAN": -0.02, "RPBE": -0.03, "PBEsol": -0.05}, "initial-state_part_in_r²SCAN_eV": -0.25, "final-state_part_in_r²SCAN_eV": 0.23}], "in_r²SCAN": {"bader_charge_without_and_with_the_hole_e": [0.09, -0.05], "range_of_the_like_atoms'_initial-state_shifts_from_this_one_eV": [-0.2, 0.0], "correction_for_the_hole's_images_already_included_eV": 0.0}}], "agreement_of_the_functionals": {"shifts_whose_sign_they_agree_on": 3, "shifts_whose_sign_they_disagree_on": 0, "other_shifts_within_0.1_eV_of_zero_in_one_or_more": 2, "their_mean_span": "0.14 eV, or 22% of the shifts' mean size"}, "clean_face's_top_atoms'_binding_energies_in_r²SCAN_eV": ["Rh bonded to 9 Rh, 0.0 Å deep: 306.79", "Rh bonded to 12 Rh, 2.2 Å deep: 307.41"], "structure": {"about": "In Å, with z along the outward normal. The atoms with lines are numbered, and the rest of the species and the slab's nearest atoms follow.", "cell_ang": [[10.714, 0.0, 0.0], [-5.357, 9.279, 0.0], [0.0, 0.0, 20.0]], "atoms": ["C1 0.00 0.00 0.00", "C2 1.18 0.83 0.31", "Rh3 0.00 -1.47 -1.40", "Rh4 4.00 5.44 -1.66", "Rh5 1.39 0.80 -1.75", "C -0.71 2.20 0.57", "C 0.71 2.20 0.57", "C -1.18 0.83 0.31", "H -1.32 2.95 1.05", "H 1.32 2.95 1.05", "H 2.09 0.44 0.74", "H -2.09 0.44 0.74", "H 0.00 -3.07 -0.62", "Rh -1.39 0.80 -1.75", "Rh 0.00 3.07 -1.42", "Rh 2.67 1.56 -3.87", "Rh 1.33 -0.76 -3.86", "Rh 2.71 3.13 -1.72", "Rh 4.04 0.79 -1.73", "Rh 0.00 1.56 -3.88", "Rh 5.36 6.22 -3.83", "Rh 2.64 7.73 -1.71", "Rh 2.68 6.20 -3.86", "Rh 4.01 3.89 -3.86", "Rh 1.33 5.42 -1.70", "Rh 2.72 -1.55 -1.71", "Rh 5.36 3.10 -1.71", "Rh 6.71 5.44 -1.66", "Rh -1.33 -0.76 -3.86", "Rh 8.00 3.13 -1.72", "Rh 6.67 0.79 -1.73"]}, "run_times": ["the ground state of a slab in VASP, in PBEsol and then RPBE and then r²SCAN (74 atoms): 2,657 s on 16 vCPUs (AMD EPYC).", "a core hole of a slab in VASP, in PBEsol and then RPBE and then r²SCAN, 5 runs (74 atoms): 2,145 to 2,701 s each on 16 vCPUs (AMD EPYC, Intel Xeon)."]}